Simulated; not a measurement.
{"formula": "In3SbTe2", "space_group": "P-3m1", "property": "relaxed structure and formation energy", "method": {"name": "r²SCAN+rVV10", "program": "dft", "known_error": "On compounds with a large volume per atom in our tests, it missed measured formation enthalpies by 0.06 eV per atom and volumes by 1.7% on average. Its competing phases and elements may have used any of our builds. Put on one zero, their energies agreed within 0.13 meV per atom in nine of ten, but about one magnetic run in fifty ended in another state."}, "notes": ["A learned potential took the relaxation's first steps, and DFT finished it. No distortion of lower symmetry was looked for, except any that an order of spins or orbitals brings, so the crystal may be unstable against one.", "The values with spin–orbit coupling rest on a further run, with no atom moved. All the others leave it out.", "The hull is built from a list of measured and predicted phases of these elements, in the same method. Most of those were relaxed by a learned potential and then loosely by DFT, which in a few left the potential's cell as it was.", "The states at the Fermi level are averaged over about 0.1 eV.", "A label such as In1 counts that element's sites, in the structure's order.", "The formation energy is relative to fcc In, rhombohedral Sb and trigonal Te.", "The relaxed crystal is itself among the listed phases, one from the Materials Project."], "structure": {"cell": {"a": 4.343, "c": 10.575}, "sites": [["In", "1a", 0, 0, 0], ["In", "2d", "1/3", "2/3", 0.3453], ["Sb", "1b", 0, 0, 0.5], ["Te", "2d", "1/3", "2/3", 0.8313]], "relaxed_in": "r²SCAN+rVV10", "before_relaxation": {"source": "a calculated one from the Alexandria database", "space_group": "P-3m1", "cell": {"a": 4.393, "c": 10.804}, "sites": [["In", "1a", 0, 0, 0], ["In", "2d", "1/3", "2/3", 0.3456], ["Sb", "1b", 0, 0, 0.5], ["Te", "2d", "1/3", "2/3", 0.8316]]}}, "values": {"formation_energy_eV_per_atom": -0.307, "energy_above_hull_meV_per_atom": 53, "cohesive_energy_eV_per_atom": 2.93, "band_gap_eV": 0.0, "states_at_fermi_level_per_eV_per_atom": 0.25, "unenhanced_sommerfeld_coefficient_mJ_per_K2_per_mol_of_atoms": 0.59, "density_g_per_cm3": 6.93, "volume_Å3_per_atom": 28.8, "magnetic_order": "none", "formation_energy_with_spin_orbit_eV_per_atom": -0.303, "band_gap_with_spin_orbit_eV": 0.0, "states_at_fermi_level_with_spin_orbit_per_eV_per_atom": 0.25, "dimensions_of_bonding": 3, "is_polar": false, "nearest_neighbours_Å": {"In–Sb": 2.99, "In–Te": 3.08}, "neighbours": {"In1": "6 Te at 3.08 Å [InTe₆ octahedron]", "In2": "3 Sb at 2.99 Å and 3 Te at 3.13 Å", "Sb": "6 In at 2.99 Å [octahedron]", "Te": "6 In (3 at 3.08 and 3 at 3.13 Å) [TeIn₆ octahedron]"}, "lowest_mixture_of_other_formulas": [{"formula": "InTe", "space_group": "R3m", "share_of_atoms": 0.667, "formation_energy_eV_per_atom": -0.439, "structure_is_by_analogy": true}, {"formula": "InSb", "space_group": "F-43m", "share_of_atoms": 0.333, "formation_energy_eV_per_atom": -0.201, "structure_is_from": "the Materials Project"}], "energy_above_that_mixture_meV_per_atom": 53}, "notes_on_the_results": {"notes": ["Through its 6 Te, In1 shares edges with 12 In, and corners with 6 In (In–Te–In 179°). Through its 3 Te, In2 shares edges with 3 In, and corners with 9 In (In–Te–In 88 to 179°). That count leaves out Sb.", "Another structure of this formula, one from the Materials Project in space group Immm, lies 9 meV per atom below the crystal. That structure has a formation energy of −0.316 eV per atom and 28.9 Å³ per atom, and is listed with 6 atoms in its primitive cell. On its own mesh of k-points, that structure's gap is zero in r²SCAN+rVV10.", "No moments survive from a start with parallel spins.", "Its electrons could fill whole bands, but these overlap the next by at least 1.84 eV."]}, "run_times": {"relaxation_and_ground_state": ["The learned potential PET-MAD, first guess at the structure, which DFT may not use (6 atoms): 19 s on 4 vCPUs (AMD EPYC).", "r²SCAN+rVV10 single point, 4 runs (6 atoms): from 6 s (243 k-points, light settings) to 12 s (576 k-points) on 4 vCPUs (AMD EPYC), summing to 37 s.", "r²SCAN+rVV10 relaxation (6 atoms, 243 k-points, 4 steps): 7 s on 16 vCPUs (AMD EPYC).", "r²SCAN+rVV10 single point with band energies (6 atoms, 243 k-points, bands at 139 k-points): 9 s on 16 vCPUs (AMD EPYC).", "r²SCAN+rVV10 single point with density of states (6 atoms, 144 k-points, 1,152-point k-mesh for the density of states): 16 s on 4 vCPUs (AMD EPYC).", "r²SCAN+rVV10+SOC single point with density of states (6 atoms, 144 k-points, 1,152-point k-mesh for the density of states): 15 s on 16 vCPUs (AMD EPYC).", "Together these used 13 vCPU-minutes."]}}